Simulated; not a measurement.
{"formula": "VW2MoCr", "space_group": "P2_1/m", "property": "plasma frequency and Fermi velocity", "method": {"name": "r²SCAN", "program": "The DFT code and BoltzTraP2 26.3.1", "known_error": "In our tests on 28 metals, its plasma frequencies missed the measured ones by 13% in the median and were mostly too high, most of all in the magnets Fe and FeSn, at 1.7 and 2.6 times the measured."}, "notes": ["BoltzTraP2 interpolated the bands from 3938 irreducible k-points. The sums over the Fermi surface are at 300 K, without spin–orbit coupling. The plasma frequency is Drude's, unscreened. All electrons are taken to have one mean free path λ, which isn't calculated. Correlations that make electrons heavier are left out.", "These are the figures of the magnetic order that is given, and can change much with that order.", "The remaining notes are on the crystal's structure and ground state.", "r²SCAN puts the magnetic metals Cr, Fe and Co too low in energy beside many of their compounds, so one that has been made can seem unstable, most of all where that element is among its competing phases.", "r²SCAN can give a metal moments that are too large, or that the real one lacks, and can choose the wrong order."], "caution": "The crystal's structure or ground state is in some doubt; see the notes after the results.", "values": {"plasma_frequency_eV": 5.67, "rms_fermi_velocity_1e5_m_per_s": 6.34, "resistivity_times_mean_free_path_1e-16_ohm_m2": 10.3, "lowest_plasma_frequency_eV": 5.46, "highest_plasma_frequency_eV": 5.81, "resistivity_times_mean_free_path_along_best_axis_1e-16_ohm_m2": 10.1, "resistivity_times_mean_free_path_along_worst_axis_1e-16_ohm_m2": 10.4}, "structure": {"cell": {"a": 5.083, "b": 4.351, "c": 6.693, "beta": 101.7}, "sites": [["V", "2e", 0.0454, 0.25, 0.3548], ["W", "2e", 0.4546, 0.25, 0.1507], ["W", "2e", 0.854, 0.25, 0.9476], ["Mo", "2e", 0.6509, 0.25, 0.5499], ["Cr", "2e", 0.2483, 0.25, 0.748]], "relaxed_in": "r²SCAN", "starting_structure": "a calculated one from the Alexandria database"}, "ground_state": {"method": "r²SCAN", "program": "dft", "energy_above_hull_meV_per_atom": 108, "magnetic_order": "antiferromagnetic", "kind_of_order_is_decided_in_this_method": false}, "notes_on_the_results": {"notes": ["The plasma frequency is 5.81 eV along b, 5.74 at 12° from [101] and 5.46 at 4° from [10−1], with a root mean square of 5.67. On their own k-mesh, these sums have 0.44 states per eV and atom at the Fermi level.", "The resistivity times λ is 10.1 × 10⁻¹⁶ Ω m² at 2° from the normal to the bc plane, 10.3 along b and 10.4 at 2° from c, with a harmonic mean of 10.3.", "The remaining notes are on the crystal's structure and ground state.", "The magnetic order is undecided, since the lowest states are too close to rank with confidence."]}, "run_times": {"this_property": ["r²SCAN single point with band energies, 24 runs (20 atoms, 320 k-points, spin-polarised): from 83 s (bands at 80 k-points) to 2.8 min (bands at 320 k-points) on 16 vCPUs (AMD EPYC), summing to 47 min.", "BoltzTraP2, band interpolation and Boltzmann transport, 4 runs (20 atoms, 28 bands): from 6 s (80 irreducible k-points) to 16 s (1,408 irreducible k-points) on 4 vCPUs (Intel Xeon), summing to 39 s.", "BoltzTraP2, band interpolation and Boltzmann transport (20 atoms, 28 bands, 3,938 irreducible k-points): 57 s on 32 vCPUs (AMD EPYC).", "Together these used 13 vCPU-hours."]}}